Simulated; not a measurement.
{"formula": "TlUS3", "space_group": "Pm-3m", "property": "effective masses", "method": {"name": "r²SCAN+rVV10 without spin–orbit coupling or phonons, as the bare bands' conductivity masses, averaged over each edge's carriers at 300 K", "program": "The DFT code and BoltzTraP2 26.3.1"}, "notes": ["The distance to the next band is the least at one k-point, among the states within 0.1 eV of the edge.", "The moments are held in their order, which a real crystal may have lost at 300 K. Another order, even of nearly the same energy, can halve or double a heavy mass.", "In reality an actinide's 5f bands are much changed by spin–orbit coupling and by correlation, which are left out, so the figures for any edge that is made of them are only a rough guide.", "The remaining notes are on the crystal's structure and ground state.", "A partly filled 5f shell has several states in r²SCAN, and a calculation can end in one that is up to 0.1 eV per atom above the lowest, with another gap and another ranking of the magnetic orders.", "The ground state's moments on uranium are the spins alone, without the orbital moments that spin–orbit coupling brings. The real moments on uranium, and their order, may be quite different, or they may vanish.", "r²SCAN+rVV10 can choose the wrong magnetic order, or give one to a crystal that really has none."], "caution": "Some of these results are doubtful; see the notes after them.", "structure": {"cell": {"a": 5.164}, "sites": [["Tl", "1a", 0, 0, 0], ["U", "1b", 0.5, 0.5, 0.5], ["S", "3c", 0, 0.5, 0.5]], "relaxed_in": "r²SCAN+rVV10", "starting_structure": "a calculated one, made by putting other elements into a structure from the Materials Project or the Crystallography Open Database and relaxing it with the learned potential PET-OMat"}, "values": {"electron_mass_mₑ": 4.1, "electron_density_of_states_mass_mₑ": 7.9, "effective_density_of_conduction_states_at_300_K_per_cm3": 5.6e+20, "distance_to_the_next_conduction_band_of_its_spin_eV": 0.0, "hole_mass_mₑ": 0.62, "hole_density_of_states_mass_mₑ": 4.3, "effective_density_of_valence_states_at_300_K_per_cm3": 2.3e+20, "distance_to_the_next_valence_band_of_its_spin_eV": 0.0}, "ground_state": {"method": "r²SCAN+rVV10", "program": "dft", "energy_above_hull_meV_per_atom": 56, "magnetic_order": "antiferromagnetic"}, "notes_on_the_results": {"notes": ["Three bands of one spin meet at the conduction bottom, to within 5 meV.", "The magnetic cell is twice as large as the crystal's primitive cell. That folds the bands, so the next band can be the same one, brought from another wavevector.", "The remaining notes are on the crystal's structure and ground state.", "r²SCAN puts the filled 5f levels of uranium too high and the empty ones too low, so the real gap may be much wider than r²SCAN's. The ground state leaves out spin–orbit coupling, which may narrow its gap."], "on_the_method": {"known_error": "We have no test on magnets or on bands as narrow as its electrons', whose masses depend strongly on the functional, and whose real carriers often hop as small polarons."}}, "run_times": {"this_property": ["r²SCAN+rVV10 single point with band energies, 2 runs (10 atoms, 5×5×5 k-mesh, spin-polarised): 52 s (bands at 1 k-point) and 56 s (bands at 16 k-points) on 4 vCPUs (Intel Xeon).", "r²SCAN+rVV10 single point with band energies, 5 runs (10 atoms, 5×5×5 k-mesh, spin-polarised): from 12 s (bands at 84 k-points) to 63 s (bands at 320 k-points) on 16 vCPUs, summing to 2.9 min.", "BoltzTraP2, band interpolation and Boltzmann transport (10 atoms, 20 bands, 485 irreducible k-points): 16 s on 4 vCPUs (Intel Xeon).", "Together these used 54 vCPU-minutes."]}}